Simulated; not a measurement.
{"formula": "Se", "space_group": "P3_121", "property": "relaxed structure and formation energy", "method": {"name": "r²SCAN+rVV10", "program": "dft", "known_error": "On crystals of molecules or chains in our tests, it missed measured formation enthalpies by 0.07 eV per atom and volumes by 3% on average."}, "notes": ["A learned potential took the relaxation's first steps, and DFT finished it. No distortion of lower symmetry was looked for, except any that an order of spins or orbitals brings, so the crystal may be unstable against one.", "The hull is built from a list of measured and predicted phases of these elements, in the same method. Most of those were relaxed by a learned potential and then loosely by DFT, which in a few left the potential's cell as it was.", "The formation energy is relative to trigonal Se."], "caution": "Some of these results are doubtful; see the notes after them.", "values": {"formation_energy_eV_per_atom": 0.0, "energy_above_hull_meV_per_atom": 0, "cohesive_energy_eV_per_atom": 2.7, "band_gap_eV": 1.07, "gap_is_direct": false, "least_direct_gap_eV": 1.21, "density_g_per_cm3": 4.88, "volume_Å3_per_atom": 26.87, "magnetic_order": "none", "dimensions_of_bonding": 1, "is_polar": false, "nearest_neighbours_Å": {"Se–Se": 2.39}, "neighbours": {"Se": "2 Se at 2.39 Å (104° apart)"}}, "measured": ["Measured at an unlisted temperature: a = 4.366 Å and c = 4.954 Å (Cherin and Unger, Inorganic Chemistry, 1967; COD 9012501). The relaxed volume is 1.4% smaller. In the measured cell, the relaxed fractional coordinates put every atom within 0.02 Å of its measured place.", "Measured: band gap 1.8 eV (hexagonal selenium, quoted experimental value).", "Measured: band gap 1.8 eV (grey (trigonal)).", "Measured: cohesive energy 227 kJ/mol, or 2.35 eV per atom (atomisation energy).", "Measured: cohesive energy 55.6 kcal/mol (sublimation enthalpy at 298 K).", "Measured: density 4.8 g/cm³ (grey, 298 K).", "Measured: density 4.79 g/cm³ (hexagonal (metallic)).", "Measured: density 4.81 g/cm³ (gray (metallic), hexagonal, 293 K).", "Measured on Se (amorphous): formation enthalpy 1.2 kcal/mol (298 K, glassy).", "Measured on Se (amorphous, vitreous): formation enthalpy 5 kJ/mol (298 K).", "Measured on Se (amorphous, vitreous): formation enthalpy 0.0518 eV/atom (298 K).", "Measured: smallest direct gap 1.95 eV (at an unstated temperature).", "Measured: volume 27.10 Å³/atom (diffraction)."], "structure": {"cell": {"a": 4.299, "c": 5.036}, "sites": [["Se", "3a", 0.2282, 0, "1/3"]], "relaxed_in": "r²SCAN+rVV10", "before_relaxation": {"source": "a measured one from the Crystallography Open Database", "space_group": "P3_121", "cell": {"a": 4.366, "c": 4.954}, "sites": [["Se", "3a", 0.2254, 0, "1/3"]]}}, "notes_on_the_results": {"notes": ["The strongest bonds, judged by their lengths, form chains, and the shortest contact between those is Se–Se at 3.40 Å.", "Another structure of this formula, a measured one (COD 9012104) in space group P2_1/c, made of separate Se₈ molecules, lies 21 meV per atom above the crystal.", "No moments survive from a start with parallel spins.", "The band gap is indirect, from a point near k = (0.42, 0.16, 0.5) to H. At their nearest, the two edges' k-points lie 0.26 Å⁻¹ apart. The least direct gap lies at a point near k = (0.35, 0.3, 0.5). Here k is in the reciprocal axes of the conventional cell.", "At its size, the gap in r²SCAN+rVV10 is typically 20 to 40% too narrow, by our tests, and can be under half the real one."]}, "run_times": {"relaxation_and_ground_state": ["r²SCAN+rVV10 single point (3 atoms, 5×5×5 k-mesh, spin-polarised): 8 s on 4 vCPUs (Intel Xeon).", "r²SCAN+rVV10 relaxation, 3 runs (3 atoms): from 13 s (135 k-points, 5 steps) to 33 s (5×5×5 k-mesh, 9 steps) on 4 vCPUs (Intel Xeon), summing to 72 s.", "r²SCAN+rVV10 single point with band energies, 5 runs (3 atoms, 135 k-points): from 4 s (bands at 32 k-points) to 7 s (bands at 106 k-points) on 4 vCPUs (Intel Xeon), summing to 24 s.", "Together these used 6.9 vCPU-minutes."]}}